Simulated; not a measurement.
{"formula": "Sr4FeIrO8", "space_group": "Cmmm", "property": "Bader charges", "method": {"name": "r²SCAN+U (U = 2.5 eV on Fe), with Bader's analysis of the density", "program": "our DFT code", "known_error": "In our tests on over 100 crystals, our DFT code's and VASP's mean charges of an element differed by 0.01 e in the median, and by about 0.3 e at most, in perchlorates, where our DFT code's match a calculation with all the electrons."}, "notes": ["Sites are numbered by element in the order of the structure's list, and are given only where an element's atoms differ by 0.05 e or more.", "A Bader charge is not an oxidation state: in a salt it's usually smaller, and in an alloy it also counts how the atoms share the space.", "Our own script averages the atoms' charges, and gives any maximum of the density on a bond between two like atoms of a non-metal or metalloid to those atoms.", "Electrons between the atoms, as in an electride, count as an atom's unless the density has a maximum there.", "The values leave out spin–orbit coupling.", "The remaining notes are on the crystal's structure and ground state.", "r²SCAN+U can choose the wrong magnetic order, or give one to a crystal that really has none."], "caution": "The crystal's structure or ground state is in some doubt; see the notes after the results.", "values": {"mean_charges_e": {"Sr": 1.6, "Fe": 1.9, "Ir": 1.98, "O": -1.29}, "charges_of_unlike_sites_e": {"O1": -1.42, "O2": -1.27, "O3": -1.23}, "mean_basin_volumes_Å3": {"Sr": 16.5, "Fe": 7.2, "Ir": 10.8, "O": 13.7}}, "structure": {"cell": {"a": 5.547, "b": 12.523, "c": 5.576}, "sites": [["Sr", "4i", 0, 0.355, 0], ["Sr", "4j", 0, 0.1431, 0.5], ["Fe", "2a", 0, 0, 0], ["Ir", "2c", 0.5, 0, 0.5], ["O", "4i", 0, 0.1613, 0], ["O", "4j", 0, 0.3407, 0.5], ["O", "8o", 0.2529, 0, 0.2529]], "relaxed_in": "r²SCAN+U (U = 2.5 eV on Fe)", "starting_structure": "a calculated one, made by putting other elements into a structure from the Materials Project or the Crystallography Open Database and relaxing it with the learned potential PET-OMat"}, "ground_state": {"method": "r²SCAN+U", "program": "our DFT code", "energy_above_hull_meV_per_atom": 0, "magnetic_order": "ferromagnetic", "kind_of_order_is_decided_in_this_method": false}, "notes_on_the_results": {"notes": ["The remaining notes are on the crystal's structure and ground state.", "The magnetic order is undecided, since the lowest states are too close to rank with confidence.", "The ground state's Fermi level lies about 0.6 eV below a gap of about 1.0 eV, with 2 holes between them for every 14 atoms.", "The crystal comes out as a metal with its U, which suits insulators: a U favours moments, and an order of charges or orbitals that would open a gap can be missed.", "The ground state leaves out spin–orbit coupling, which is strong on Ir, and can change or remove the moments, and with them the order and any gap.", "A further run with spin–orbit coupling ended with markedly other moments than the ground state's, which may or may not be the coupling's doing."]}, "run_times": {"this_property": ["Our DFT code, r²SCAN+U single point with Bader charges (14 atoms, 768 k-points, spin-polarised): 69 s on 16 vCPUs (AMD EPYC)."]}}